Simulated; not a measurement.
{"formula": "TlCuPuBr5", "space_group": "C2/c", "property": "electric field gradients and quadrupole couplings", "method": {"name": "r²SCAN+U (U = 1 eV on Pu)", "program": "dft", "known_error": "In our tests on 74 crystals, none a known magnet or with a U, 83 quadrupole couplings lay typically 10% from the measured ones, but small ones can be far off, and in four salts with nearly degenerate d orbitals Fe's Mössbauer splittings were mostly 1.6 to 3 times too large."}, "notes": ["The gradients are for atoms at rest. Vzz is the tensor's principal value of largest size. A coupling is the size of eQVzz/h, for the isotope's tabulated quadrupole moment Q (Stone, IAEA, INDC(NDS)-0833, 2021). A site's number counts its element's sites in the structure's order.", "Spin–orbit coupling is left out, which can move the gradients at and beside Tl and Pu. In our tests it moved some heavy elements' by next to nothing, and Bi's in Bi₂Se₃ by over half.", "We haven't compared a gradient at Tl with measurement, so the known error doesn't cover it.", "The gradients are those of the magnetic state, whose order, uneven filling of the orbitals or slight distortion can give a site a gradient or an asymmetry that the structure's symmetry forbids. Where it makes a site's atoms differ, the largest is given. An NQR line leaves out the hyperfine field of that order, which would split it.", "The remaining notes are on the crystal's structure and ground state.", "r²SCAN binds monovalent Cu in halides too weakly against divalent Cu and the metal, by 0.3 to 0.5 eV for each Cu atom in our tests against measurement. So it makes the real CuCl, CuBr and CuI unstable, and halides with less Cu too stable.", "r²SCAN+U can choose the wrong magnetic order, or give one to a crystal that really has none."], "caution": "Some of these results are doubtful; see the notes after them.", "values": {"sites": {"Tl": {"Vzz_1e21_V_per_m2": 14.6, "asymmetry": 0.2}, "Cu": {"Vzz_1e21_V_per_m2": -0.58, "asymmetry": 0.44, "Vzz_axis": "along c", "isotope": "63Cu", "quadrupole_coupling_size_MHz": 3.1, "highest_NQR_line_MHz": 1.6}, "Pu": {"Vzz_1e21_V_per_m2": null}, "Br1": {"Vzz_1e21_V_per_m2": -8.78, "asymmetry": 0.96, "isotope": "79Br", "quadrupole_coupling_size_MHz": 65.6, "highest_NQR_line_MHz": 37.5}, "Br2": {"Vzz_1e21_V_per_m2": 13.3, "asymmetry": 0.54, "isotope": "79Br", "quadrupole_coupling_size_MHz": 99.4, "highest_NQR_line_MHz": 52.1}, "Br3": {"Vzz_1e21_V_per_m2": 14.0, "asymmetry": 0.05, "isotope": "79Br", "quadrupole_coupling_size_MHz": 105, "highest_NQR_line_MHz": 52.3}}}, "structure": {"cell": {"a": 9.245, "b": 12.345, "c": 10.506, "beta": 112.93}, "sites": [["Tl", "4e", 0, 0.3688, 0.25], ["Cu", "4e", 0, 0.6912, 0.25], ["Pu", "4a", 0, 0, 0], ["Br", "4e", 0, 0.0978, 0.25], ["Br", "8f", 0.1262, 0.2049, 0.6253], ["Br", "8f", 0.1845, 0.4225, 0.9384]], "relaxed_in": "r²SCAN+U (U = 1 eV on Pu)", "starting_structure": "a calculated one from the Alexandria database"}, "ground_state": {"method": "r²SCAN+U", "program": "dft", "energy_above_hull_meV_per_atom": 52, "magnetic_order": "ferromagnetic", "kind_of_order_is_decided_in_this_method": false}, "notes_on_the_results": {"notes": ["In 10²¹ V/m², Vzz comes out as +9.96 (asymmetry 0.76) at Pu. That isn't given as a value, since the f shell may be partly filled, and this calculation can't be relied on for which of its orbitals are filled.", "By Löwdin's projections, Cu's d orbitals hold 9.89 electrons, and dxy + dx²−y² − (dxz + dyz)/2 − dz² is +0.02, with z along the axis of Vzz. These counts move charge from anions to cations, so they compare only between sites with like neighbours, and to about 0.03 electron. A positive imbalance makes Vzz more positive, but uneven p orbitals, which aren't counted, often outweigh it.", "Where the asymmetry is near 1, Vzz's sign and axis say little.", "The remaining notes are on the crystal's structure and ground state.", "The ground state's moments on plutonium are the spins alone, without the orbital moments that spin–orbit coupling brings. The real moments on plutonium, and their order, may be quite different, or they may vanish.", "The magnetic order is undecided, since the lowest states are too close to rank with confidence.", "The electrons with a U may settle in several states, and this is the lowest that a search found in this cell."]}, "run_times": {"this_property": ["r²SCAN+U single point with electric field gradients (16 atoms, 96 k-points, spin-polarised): 93 s on 16 vCPUs (Intel Xeon).", "r²SCAN+U single point (16 atoms, 96 k-points, spin-polarised): 2.3 min on 16 vCPUs (Intel Xeon).", "Together these used 62 vCPU-minutes."]}}